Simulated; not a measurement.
{"formula": "SiO2", "space_group": "I-4", "property": "effective masses", "method": {"name": "r²SCAN without spin–orbit coupling or phonons, as the bare bands' conductivity masses, averaged over each edge's carriers at 300 K", "program": "The DFT code and BoltzTraP2 26.3.1", "known_error": "We have no test on bands as narrow as its holes', whose masses depend strongly on the functional, and whose real carriers often hop as small polarons, while in our tests the electrons' masses of 12 semiconductors were 8% off HSE06's."}, "notes": ["A carrier's mass is the harmonic mean over directions.", "The distance to the next band is the least at one k-point, among the states within 0.1 eV of the edge.", "The remaining notes are on the crystal's structure and ground state.", "The gap in r²SCAN is typically 20 to 30% too narrow, by our tests."], "caution": "The crystal's structure or ground state is in some doubt; see the notes after the results.", "structure": {"cell": {"a": 8.737, "c": 5.004}, "sites": [["Si", "8g", 0.1752, 0.1771, 0.017], ["O", "8g", 0.0037, 0.7964, 0.083], ["O", "8g", 0.2067, 0.7275, 0.715]], "relaxed_in": "r²SCAN", "starting_structure": "a calculated one from the Alexandria database"}, "values": {"electron_mass_mₑ": 0.58, "electron_masses_by_direction_mₑ": {"in the ab plane": 0.58, "along c": 0.57}, "electron_density_of_states_mass_mₑ": 0.58, "effective_density_of_conduction_states_at_300_K_per_cm3": 1.1e+19, "conduction_bottom_at": "Γ", "distance_to_the_next_conduction_band_eV": 2.88, "hole_mass_mₑ": 9.5, "hole_masses_by_direction_mₑ": {"in the ab plane": 13, "along c": 6.1}, "hole_density_of_states_mass_mₑ": 13, "effective_density_of_valence_states_at_300_K_per_cm3": 1.1e+21, "valence_top_at": "Γ", "distance_to_the_next_valence_band_eV": 0.09}, "measured": ["Measured on SiO2 (amorphous): electron mass 0.5 m_e (film, tunnelling effective mass, thermally grown thin oxide, Fowler-Nordheim tunnelling)."], "ground_state": {"method": "r²SCAN", "program": "dft", "energy_above_hull_meV_per_atom": 12, "magnetic_order": "none"}, "notes_on_the_results": {"notes": ["The remaining notes are on the crystal's structure and ground state.", "The crystal lies 12 meV per atom above another structure of this formula, a measured one (COD 9005017) in space group P3_221."]}, "run_times": {"this_property": ["r²SCAN single point with band energies, 2 runs (12 atoms, 45 k-points): 13 s (bands at 68 k-points) and 32 s (bands at 42 k-points) on 4 vCPUs (Intel Xeon).", "r²SCAN single point with band energies, 3 runs (12 atoms, 45 k-points): from 9 s (bands at 236 k-points) to 14 s (bands at 320 k-points) on 16 vCPUs (AMD EPYC), summing to 32 s.", "BoltzTraP2, band interpolation and Boltzmann transport (12 atoms, 4 bands, 314 irreducible k-points): 6 s on 4 vCPUs (AMD EPYC).", "Together these used 12 vCPU-minutes."]}}